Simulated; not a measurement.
{"formula": "Cr2C", "space_group": "P-31m", "property": "optical response and colour of a metal", "method": {"name": "r²SCAN", "program": "dft", "known_error": "In our tests on 21 metals, its reflectance near 633 nm missed the measured one by 4 percentage points in the median, but by 19 to 28 in copper, TiN and AuAl₂, and in an earlier test by 38 in VN."}, "notes": ["The spectrum is that of independent particles, without local fields or spin–orbit coupling. The free electrons' damping isn't calculated, but taken as 0.1 eV. The transitions between bands are smeared by 0.1 eV, and their lifetimes, which would smooth peaks and dips, are left out.", "A reflectance is a flat surface's at normal incidence, and the colour is that of its mirror reflection in daylight. They and ε are means over polarisations. The film is free-standing and has that mean ε, and the sunlight is AM1.5G. The sphere is far smaller than the wavelength, and a value for a range is a mean over photon energy.", "These are the figures of the magnetic order that is given, and can change much with that order. The plasma energy and colour can be far off if the moments are false. Its magnetic order, with its orbitals, has less symmetry than the structure, and so adds to any difference between polarisations. Domains, or warmth, would average that part out.", "The remaining notes are on the crystal's structure and ground state.", "r²SCAN puts the magnetic metals Cr, Fe and Co too low in energy beside many of their compounds, so one that has been made can seem unstable, most of all where that element is among its competing phases.", "r²SCAN can give a metal moments that are too large, or that the real one lacks, and can choose the wrong order."], "caution": "Some of these results are doubtful; see the notes after them.", "structure": {"cell": {"a": 4.916, "c": 4.487}, "sites": [["Cr", "6k", 0.3491, 0, 0.2347], ["C", "1a", 0, 0, 0], ["C", "2d", "1/3", "2/3", 0.5]], "relaxed_in": "r²SCAN", "starting_structure": "a calculated one from the Alexandria database"}, "values": {"unscreened_plasma_energy_of_free_electrons_eV": null, "polarisation_of_plasmon_and_onset": "none, as they are those of the mean ε", "lowest_plasmon_eV": null, "interband_onset_eV": null, "reflectance_percent": {"450 nm": 56, "550 nm": 57, "633 nm": 58, "650 nm": 58}, "permittivity_at_633_nm": {"ε1": 5.7, "ε2": 30}, "interband_ε2": {"0.5 eV": 40, "0.75 eV": 42, "1 eV": 34, "1.25 eV": 37, "1.5 eV": 38, "2 eV": 29, "3 eV": 19, "5 eV": 10}, "colour_CIELAB": {"L*": 80, "a*": 0, "b*": 1, "C*": 1}, "sunlight_absorbed_by_an_opaque_piece_percent": 42, "daylight_through_a_10_nm_film_percent": 16, "width_of_hyperbolic_range_eV": null, "absorption_of_a_small_sphere_in_water_um2_per_um3": {"400 to 700 nm": 11, "700 to 1350 nm": 3.1}, "mean_interband_ε2_from_800_to_2500_nm": 38}, "ground_state": {"method": "r²SCAN", "program": "dft", "energy_above_hull_meV_per_atom": 21, "magnetic_order": "antiferromagnetic"}, "notes_on_the_results": {"notes": ["In this method it is a semimetal, whose few free carriers depend on how the Fermi level is smeared. Their plasma energy comes out about 1.1 eV, which is too rough to count as a value, and the plasmon gets none either.", "The mean ε₂ of the transitions between bands is already over 1 at 0.3 eV, the lowest energy that is looked at, so no onset is given.", "At 633 nm, by axis, ε is 8.8 + 29i across c and −0.28 + 31i along c. Depending on the polarisation, the reflectance runs from 54 to 61%, a contrast of 7 points.", "The absorption of a small sphere of it in water has no strong, clear peak between 0.5 and 5 eV, but rises to 48 μm² per μm³ by 5 eV. The sphere's plasmon needs ε₁ near −3.5 and a small ε₂.", "From 3.88 eV to 4.62 eV, ε₁ is negative for one polarisation and positive for another, and that is the widest of several such stretches. But to count as hyperbolic it has to be larger in size than ε₂ in both, and no such range is 0.05 eV wide. Within that stretch it comes nearest at 4.42 eV, where ε is 0.94 + 9.8i across c and −1.1 + 11i along c.", "The order of its spins splits polarisations that the structure makes alike, so its contrast between polarisations and any hyperbolic range may owe something to that order, and aren't given as values.", "The remaining notes are on the crystal's structure and ground state.", "Another structure of this formula, one built by analogy with a form of V₂C, in space group Pbcn, lies 16 meV per atom below the crystal.", "A non-collinear magnetic order, of which none was calculated, is likely to be lower.", "In its magnetic order, a distortion strains the crystal by up to 1.2% and shifts atoms by up to 0.02 Å, which is averaged out in the structure that is given."]}, "run_times": {"this_property": ["r²SCAN single point with independent-particle optics (9 atoms, 1,200 k-points, 111 bands, k·p interpolation between the k-points, spin-polarised): 2.7 min on 16 vCPUs (AMD EPYC)."]}}